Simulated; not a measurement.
{"formula": "SrCo2Al9", "space_group": "P6/mmm", "property": "dilute substitutional solute", "of": {"solute": "Si"}, "method": {"name": "r²SCAN supercell, relaxed in a fixed cell and corrected for its strain", "program": "dft", "known_error": "In pure non-magnetic metals, plain r²SCAN missed 22 measured heats of solution by 0.13 eV on average and up to 0.5, 32 changes of volume by 0.6 Å³ and up to 3.8, with transition metals' the worst, and 18 bindings with a vacancy by 0.07 eV and up to 0.2, and all three heats at saturation were 0.3 to 0.7 eV too high; no compound was checked."}, "notes": ["One atom of Si took the place of one of Al or Co or Sr in a supercell of 72 atoms that repeats every 11.1 Å, and the atoms were relaxed in the fixed cell. Each of four unlike sites was calculated.", "Only the kinds of vacancy beside the solute were calculated, and the host's commonest may be another.", "An element's sites are numbered in the order in which the structure lists them."], "structure": {"cell": {"a": 7.85, "c": 3.899}, "sites": [["Sr", "1a", 0, 0, 0], ["Co", "2c", "1/3", "2/3", 0], ["Al", "3f", 0.5, 0, 0], ["Al", "6m", 0.2152, 0.4304, 0.5]], "relaxed_in": "r²SCAN", "starting_structure": "a calculated one from the Materials Project"}, "values": {"replaces": "Al", "site": ["Al", "3f", 0.5, 0, 0], "heat_of_solution_from_its_element_eV": -0.24, "chemical_potential_of_the_replaced_atom_for_that_heat_from_its_element_eV": -0.35, "heat_of_solution_at_saturation_eV": 0.04, "change_of_volume_Å3_per_solute_atom": -4.4, "strongest_binding_with_a_neighbouring_vacancy_that_is_not_rare_at_that_chemical_potential_eV": -0.27, "that_vacancy_is_of": "Co"}, "ground_state": {"method": "r²SCAN", "program": "dft", "energy_above_hull_meV_per_atom": 0, "magnetic_order": "none"}, "notes_on_the_results": {"notes": ["Its heat of solution on Al1 is −0.24 eV, counted from Si (space group Fd-3m), so dissolving it gives off heat. That is for the growth of the host that favours the solute most, with a chemical potential, counted from the element at 0 K, of −0.35 eV for Al, in equilibrium with solid CoAl from the Materials Project and solid Sr₇Al₁₀ (structure by analogy). The heat would be −0.07 eV on Al2, 2.04 eV on Co and 2.11 eV on Sr, in the growth that favours each. So those differences needn't be site preferences. The Si prefers the site of Al1 to that of Co by 3.29 eV where the host is grown poorest in Al, the site of Al1 to that of Co by 1.93 eV where it is poorest in Co, and the site of Al1 to that of Sr by 2.00 eV where it is poorest in Sr. At saturation the heat on Al1 is 0.04 eV, with chemical potentials, counted from the elements at 0 K, of 0.00 eV for Si and −0.07 eV for Al, in equilibrium with solid Co₂Al₅ from the Materials Project and solid SrAl₂Si₂ from the Materials Project. The higher the heat at saturation, the less dissolves.", "With the Si on Al1, relaxing moves the nearest atoms: 2 Co by 0.10 Å inwards. The Si stays on the site, and as nearest neighbours has 2 Co at 2.16 Å. By the cell's stress and the host's bulk modulus, each atom of Si would shrink the crystal by 4.4 Å³, or 25% of a mean atom's volume. This state has no moments, and no run started with one on the solute.", "On Al2 the Si would change the volume by −3.3 Å³, and has 2 Co at 2.41 Å and 8 Al at 2.74 to 2.99 Å. On Co it would change the volume by +9.7 Å³, and has 9 Al at 2.35 to 2.65 Å. On Sr it would change the volume by −4.1 Å³, ends 1.16 Å off the site, and has 3 Al at 2.55 to 2.80 Å.", "Its binding energy with a vacancy of Co at 2.27 Å is −0.27 eV, so they repel. There the Si, which is on Al1, moves 0.14 Å towards the empty site. With other neighbours it is 0.20 eV for Al2 at 2.81 Å. Each is counted from the solute and the vacancy in cells of their own, with every cell corrected for its strain. A lone vacancy takes 1.50 eV on Co and 2.07 eV on Al2, in the growth for which the heat of solution is given. A kind that takes over 0.3 eV more than the cheapest is rare, and its binding doesn't count.", "No site between the atoms was calculated. Each cell was relaxed again after the Si, or a lone vacancy's neighbour, had been pushed 0.3 Å off its place, so that no symmetry could hold it. That lowered the cell's energy by 0.75 eV for the lone Si on Sr, and the results above are for that form. A lower form may still have been missed. Zero-point motion and the entropy of vibrations are left out."]}, "run_times": {"this_property": ["Choice of a supercell: 2 s on 16 vCPUs (AMD EPYC).", "r²SCAN single point (12 atoms, 1,050 k-points): 54 s on 16 vCPUs (AMD EPYC).", "r²SCAN single point, 20 runs: from 31 s (72 atoms, 3×3×3 k-mesh, spin-polarised) to 4.7 min (71 atoms, 175 k-points) on 16 vCPUs (AMD EPYC), summing to 35 min.", "r²SCAN relaxation in a fixed cell, 25 runs (3×3×3 k-mesh): from 22 s (72 atoms, 5 steps) to 2.0 min (72 atoms, 9 steps) on 16 vCPUs (AMD EPYC), summing to 24 min.", "Together these used 16 vCPU-hours.", "Its runs, timed or not, include those on the perfect crystal, but not any shared ones behind its elements' energies and its competing phases."]}}